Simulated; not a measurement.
{"formula": "MgZn2Ti3O8", "space_group": "C2/m", "property": "infrared spectrum", "method": {"name": "r²SCAN+U (U = 1.4 eV on Ti), from the harmonic vibrations at Γ and the Born charges, with those charges from Berry phases, and with the electronic permittivity in HSE06", "program": "dft", "known_error": "In our tests of r²SCAN on 200 measured infrared and Raman lines of 41 crystals, half of the frequencies were within 1.6% and nine in ten within 7%, soft ones worst, but no intensity was compared with a measurement; none of those tests was on a magnet."}, "notes": ["In our tests HSE06's electronic permittivity was 5% below the measured one in MnO, and 7 to 25% below PBEsol+U's in four oxides.", "By symmetry, the optical modes are 9Ag + 6Bg, seen in Raman spectra alone; and 10Au + 14Bu, seen in infrared spectra alone.", "Only a few kinds of bond are examined in naming a mode's motion, so it may also stretch others.", "The lines are at their harmonic, transverse frequencies. Stability away from Γ wasn't calculated. Intensities are areas, averaged over directions and for a mole of the formula as it's written. A relative one has the largest as 100, and is null where symmetry forbids the line. Brackets give the direction of the field that is absorbed. Only the main shares of the kinetic energy are given.", "The remaining notes are on the crystal's structure and ground state.", "r²SCAN+U can choose the wrong magnetic order, or give one to a crystal that really has none.", "A U can give moments to a compound with one d electron that really has none, as it does the metal SrVO₃, and VO₂, whose ions really pair.", "With a U, an order of the d orbitals can distort a crystal far more than it really does."], "caution": "The crystal's structure or ground state is in some doubt; see the notes after the results.", "structure": {"cell": {"a": 10.315, "b": 6.004, "c": 5.97, "beta": 124.6}, "sites": [["Mg", "2a", 0, 0, 0], ["Zn", "4i", 0.3775, 0, 0.1325], ["Ti", "2c", 0, 0, 0.5], ["Ti", "4f", 0.25, 0.25, 0.5], ["O", "4i", 0.2374, 0, 0.7284], ["O", "4i", 0.2444, 0, 0.2756], ["O", "8j", 0.0066, 0.2275, 0.2668]], "relaxed_in": "r²SCAN+U (U = 1.4 eV on Ti)", "starting_structure": "a calculated one from the Materials Project"}, "values": {"infrared_active_lines": 24, "strongest_line_cm-1": 298, "its_intensity_km_per_mol": 1732, "total_intensity_km_per_mol": 14458, "highest_polar_longitudinal_frequency_cm-1": 728, "lines": [{"frequency_cm-1": 110, "symmetry": "Bu (⊥ b)", "relative_intensity": 67, "raman_active": false, "kinetic_energy": "Ti 50%, Zn 29%, O 15%"}, {"frequency_cm-1": 142, "symmetry": "Au (∥ b)", "relative_intensity": 2, "raman_active": false, "kinetic_energy": "Ti 78%"}, {"frequency_cm-1": 154, "symmetry": "Au (∥ b)", "relative_intensity": 10, "raman_active": false, "kinetic_energy": "Ti 47%, Zn 34%, O 18%"}, {"frequency_cm-1": 161, "symmetry": "Bu (⊥ b)", "relative_intensity": 3, "raman_active": false, "kinetic_energy": "Ti 61%, Mg 21%"}, {"frequency_cm-1": 172, "symmetry": "Ag", "relative_intensity": null, "raman_active": true, "kinetic_energy": "Zn 94%"}, {"frequency_cm-1": 175, "symmetry": "Bg", "relative_intensity": null, "raman_active": true, "kinetic_energy": "Zn 91%"}, {"frequency_cm-1": 176, "symmetry": "Au (∥ b)", "relative_intensity": 0, "raman_active": false, "kinetic_energy": "Ti 63%, O 19%, Mg 17%"}, {"frequency_cm-1": 182, "symmetry": "Ag", "relative_intensity": null, "raman_active": true, "kinetic_energy": "Zn 97%"}, {"frequency_cm-1": 186, "symmetry": "Bu (⊥ b)", "relative_intensity": 6, "raman_active": false, "kinetic_energy": "Zn 50%, Ti 26%, O 18%"}, {"frequency_cm-1": 252, "symmetry": "Au (∥ b)", "relative_intensity": 31, "raman_active": false, "kinetic_energy": "Ti 67%, Mg 22%"}, {"frequency_cm-1": 258, "symmetry": "Bu (⊥ b)", "relative_intensity": 60, "raman_active": false, "kinetic_energy": "Ti 50%, Zn 28%, O 16%"}, {"frequency_cm-1": 298, "symmetry": "Bu (⊥ b)", "relative_intensity": 100, "raman_active": false, "kinetic_energy": "Ti 44%, O 23%, Mg 22%"}, {"frequency_cm-1": 328, "symmetry": "Bg", "relative_intensity": null, "raman_active": true, "kinetic_energy": "O 95%"}, {"frequency_cm-1": 334, "symmetry": "Au (∥ b)", "relative_intensity": 68, "raman_active": false, "kinetic_energy": "Ti 44%, O 33%, Zn 19%"}, {"frequency_cm-1": 344, "symmetry": "Ag", "relative_intensity": null, "raman_active": true, "kinetic_energy": "O 97%"}, {"frequency_cm-1": 371, "symmetry": "Bu (⊥ b)", "relative_intensity": 76, "raman_active": false, "kinetic_energy": "O 59%, Mg 25%"}, {"frequency_cm-1": 380, "symmetry": "Au (∥ b)", "relative_intensity": 35, "raman_active": false, "kinetic_energy": "O 77%, Ti 16%", "motion": "stretches Ti–O"}, {"frequency_cm-1": 380, "symmetry": "Bu (⊥ b)", "relative_intensity": 34, "raman_active": false, "kinetic_energy": "O 48%, Ti 34%", "motion": "stretches Ti–O"}, {"frequency_cm-1": 383, "symmetry": "Bg", "relative_intensity": null, "raman_active": true, "kinetic_energy": "O 100%", "motion": "stretches Ti–O"}, {"frequency_cm-1": 383, "symmetry": "Au (∥ b)", "relative_intensity": 52, "raman_active": false, "kinetic_energy": "O 61%, Mg 33%"}, {"frequency_cm-1": 393, "symmetry": "Bg", "relative_intensity": null, "raman_active": true, "kinetic_energy": "O 100%", "motion": "stretches Ti–O"}, {"frequency_cm-1": 402, "symmetry": "Ag", "relative_intensity": null, "raman_active": true, "kinetic_energy": "O 100%", "motion": "stretches Ti–O"}, {"frequency_cm-1": 407, "symmetry": "Au (∥ b)", "relative_intensity": 16, "raman_active": false, "kinetic_energy": "O 80%, Ti 17%", "motion": "stretches Ti–O"}, {"frequency_cm-1": 413, "symmetry": "Bu (⊥ b)", "relative_intensity": 35, "raman_active": false, "kinetic_energy": "O 53%, Ti 29%"}, {"frequency_cm-1": 423, "symmetry": "Bu (⊥ b)", "relative_intensity": 65, "raman_active": false, "kinetic_energy": "O 58%, Mg 20%, Ti 20%"}, {"frequency_cm-1": 432, "symmetry": "Ag", "relative_intensity": null, "raman_active": true, "kinetic_energy": "O 98%", "motion": "stretches Ti–O"}, {"frequency_cm-1": 473, "symmetry": "Bu (⊥ b)", "relative_intensity": 8, "raman_active": false, "kinetic_energy": "O 84%"}, {"frequency_cm-1": 475, "symmetry": "Ag", "relative_intensity": null, "raman_active": true, "kinetic_energy": "O 98%"}, {"frequency_cm-1": 475, "symmetry": "Bg", "relative_intensity": null, "raman_active": true, "kinetic_energy": "O 97%", "motion": "stretches Ti–O and Zn–O"}, {"frequency_cm-1": 476, "symmetry": "Bu (⊥ b)", "relative_intensity": 8, "raman_active": false, "kinetic_energy": "O 36%, Mg 34%, Ti 30%"}, {"frequency_cm-1": 484, "symmetry": "Au (∥ b)", "relative_intensity": 8, "raman_active": false, "kinetic_energy": "O 98%", "motion": "stretches Ti–O"}, {"frequency_cm-1": 538, "symmetry": "Ag", "relative_intensity": null, "raman_active": true, "kinetic_energy": "O 99%", "motion": "stretches Zn–O"}, {"frequency_cm-1": 562, "symmetry": "Au (∥ b)", "relative_intensity": 50, "raman_active": false, "kinetic_energy": "O 67%, Ti 27%", "motion": "stretches Ti–O"}, {"frequency_cm-1": 562, "symmetry": "Bu (⊥ b)", "relative_intensity": 39, "raman_active": false, "kinetic_energy": "O 69%, Ti 27%", "motion": "stretches Ti–O"}, {"frequency_cm-1": 573, "symmetry": "Ag", "relative_intensity": null, "raman_active": true, "kinetic_energy": "O 99%", "motion": "stretches Ti–O and Zn–O"}, {"frequency_cm-1": 580, "symmetry": "Bu (⊥ b)", "relative_intensity": 53, "raman_active": false, "kinetic_energy": "O 67%, Ti 29%", "motion": "stretches Ti–O"}, {"frequency_cm-1": 587, "symmetry": "Bg", "relative_intensity": null, "raman_active": true, "kinetic_energy": "O 99%", "motion": "stretches Ti–O"}, {"frequency_cm-1": 639, "symmetry": "Bu (⊥ b)", "relative_intensity": 6, "raman_active": false, "kinetic_energy": "O 85%", "motion": "stretches Ti–O and Zn–O"}, {"frequency_cm-1": 671, "symmetry": "Ag", "relative_intensity": null, "raman_active": true, "kinetic_energy": "O 100%", "motion": "stretches Zn–O and Ti–O"}]}, "ground_state": {"method": "r²SCAN+U", "program": "dft", "energy_above_hull_meV_per_atom": 32, "magnetic_order": "antiferromagnetic"}, "notes_on_the_results": {"notes": ["The Born charges, as means over directions and each element's atoms, are 1.98 for Mg, 2.35 for Zn, 4.03 for Ti and −2.35 for O. A line's dipole needn't follow from the mean Born charges, since their principal values run from 1.55 to 2.70 for Mg, from 0.91 to 11.22 for Ti and from −2.92 to −1.58 for O.", "The remaining notes are on the crystal's structure and ground state.", "The crystal's relaxation began in space group R-3m with 14 atoms in the primitive cell, and didn't keep that symmetry.", "Learned potentials relaxed some other structures of this formula and put them higher, and DFT didn't calculate them, so one may still be lower."]}, "run_times": {"this_property": ["r²SCAN+U finite-difference Γ-point phonons with their ground state (28 atoms, 72 k-points, spin-polarised): 39 min on 16 vCPUs (Intel Xeon).", "r²SCAN+U single point with Berry-phase polarisation, 26 runs (28 atoms, 210 k-points, spin-polarised): 66 s to 7.0 min each on 16 vCPUs, summing to 82 min.", "HSE06 single point (28 atoms, 36 k-points, spin-polarised): 18 min on 16 vCPUs (Intel Xeon).", "HSE06 DFPT permittivity and Born charges with their ground state (28 atoms, 36 k-points, further k-points of its own for the field's response, spin-polarised): 35 min on 32 vCPUs (Intel Xeon).", "Together these used 56 vCPU-hours."]}}